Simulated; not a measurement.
{"formula": "CoGa2O4", "space_group": "Imma", "property": "the electronic and static permittivities, Born charges and optical vibrations at Γ", "method": {"name": "the dielectric response, starting from the crystal as relaxed in B3LYP", "program": "our DFT code", "run_in": "B3LYP", "as_run": ["Our DFT code calculated the response to a field and the vibrations at Γ by perturbation theory in B3LYP, for the relaxed crystal, in its magnetic order. The force constants come from a coarser k-mesh than usual, on which soft polar vibrations come out too soft."], "by_quantity": ["birefringence: B3LYP, of the electrons alone, at long wavelengths; in size", "refractive index: B3LYP, of the electrons alone, at long wavelengths"], "in_general": "Perturbation theory gives the electronic permittivity and, except in most magnets, the Born charges. Where it can't take the ground state's functional, another stands in. Harmonic vibrations give the ions' part. Against measurements, r²SCAN's electronic permittivity was typically 5% off (HSE06's 2%), at worst 31% high or 66% low, and the top frequency 3%. Across 120 crystals, r²SCAN's static permittivity was typically 4% off below 20, and 21% above. Our DFT code gives the electrons' response and force constants. A repeat uses VASP. Our own scripts take slopes where runs give only forces or Berry phases, impose symmetry and sum rules, find the modes, and apply Gonze and Lee's formulas.", "caveats": ["The real crystal is a cubic spinel with somewhat over half its Co on octahedral sites, mixed with Ga, and the rest on tetrahedral ones. This is an ordered model with all of it on octahedral sites, in Imma, whose a and b axes lie at 45° to the cube's."]}, "notes": ["Our DFT code calculated the response to a field and the vibrations at Γ by perturbation theory in B3LYP, for the relaxed crystal, in its magnetic order. The force constants come from a coarser k-mesh than usual, on which soft polar vibrations come out too soft."], "structure": {"cell": {"a": 5.845, "b": 5.979, "c": 8.423}, "sites": [["Co", "4c", 0.25, 0.25, 0.25], ["Ga", "4a", 0, 0, 0], ["Ga", "4e", 0, 0.25, 0.6348], ["O", "8h", 0, 0.0049, 0.235], ["O", "8i", 0.2349, 0.25, 0.9975]], "relaxed_in": "B3LYP", "starting_structure": "a calculated one from the Alexandria database"}, "values": {"electronic_permittivity": 3.99, "static_permittivity": 11.0, "refractive_index": 1.997, "birefringence": 0.023, "lowest_optical_vibration_at_Γ_in_cm⁻¹": 135, "highest_vibration_at_Γ_without_the_longitudinal_shift_in_cm⁻¹": 700, "highest_vibration_at_Γ_with_the_longitudinal_shift_in_cm⁻¹": 700}, "notes_on_the_results": {"notes": ["Electronic permittivity ε∞, with the ions held: 3.96 along a, 4.05 along b and 3.96 along c, with a mean of 3.99. Well below the gap and above the vibrations, the mean gives a refractive index of 1.997, and the birefringence is 0.023.", "Born charges in e, as means over directions: Co +2.11 (principal values +1.89, +2.20 and +2.24), Ga1 +3.30, Ga2 +3.07, O1 −2.08 (principal values −2.53, −1.92 and −1.80), O2 −2.15 (principal values −2.68, −1.97 and −1.82).", "Static permittivity, with the ions free and the cell held: 11.7 along a, 11.3 along b and 9.90 along c, with a mean of 11.0. Of the 6.99 that the ions add to the mean, 1.67 comes from the vibration at 360 cm⁻¹ (kinetic energy 63% O and 31% Co), 1.39 from that at 384 cm⁻¹ (71% O, 16% Ga and 13% Co) and 1.24 from that at 375 cm⁻¹ (55% O and 42% Ga). The lowest vibration that adds 0.1 or more is at 147 cm⁻¹ (69% Ga and 26% Co), and adds 0.15. The polar vibrations' mean frequency, weighted by what each adds and taken over inverse squares, is 330 cm⁻¹.", "Optical vibrations at Γ, without the longitudinal shift, run from 135 to 700 cm⁻¹, and number 39. The lowest one's kinetic energy is 72% Ga and 24% Co, and the highest one's 100% O. With the field that a long polar wave brings, the polar vibrations reach 696 cm⁻¹ at most, so the highest frequency is still the 700 of one that isn't polar."]}, "run_times": {"this_calculation": ["Our DFT code, B3LYP DFPT Γ-point phonons with their ground state (28 atoms, 18 k-points, spin-polarised): 2.1 h on 32 vCPUs (Intel Xeon).", "Our DFT code, B3LYP single point (28 atoms, 36 k-points, spin-polarised): 5.6 min on 16 vCPUs (AMD EPYC).", "Our DFT code, B3LYP DFPT permittivity and Born charges with their ground state (28 atoms, 36 k-points, spin-polarised): 16 min on 32 vCPUs (AMD EPYC).", "Together these used 76 vCPU-hours."]}}